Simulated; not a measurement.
{"formula": "TiGe2", "space_group": "Cmcm", "property": "surface energy and work function", "of": {"face": "(1 3 1)", "termination": "TiGe, with 2 Ge at 0.15 Å beneath it as cut"}, "method": {"name": "r²SCAN on a slab", "program": "dft", "known_error": "In our r²SCAN tests, work functions were 0.2 eV too low on average and up to 0.7 (37 faces of 16 crystals), and five elements' mean surface energies within 21% of measurement; compounds' are untested."}, "notes": ["The surface stress is rough: in our test on one face of a metal, it went from 0.8 to 1.9 N/m with the mesh and the thickness.", "The cut breaks 23.6 Ti–Ge (2.67 to 3.02 Å) and 7.1 Ge–Ge (2.54 to 2.59 Å) bonds per nm², for the two new faces together.", "The slab is bare and stoichiometric. A learned potential (PET-OMat) chose its cut and starting positions, from which r²SCAN relaxed it. A reconstruction may have been missed, and no other thickness was tried."], "values": {"surface_energy_J_per_m2": 1.11, "work_function_eV": 4.47, "tensile_surface_stress_averaged_over_directions_N_per_m": 2.9, "outer_atoms_move_out_from_slab_middle_A": {"Ge": 0.14, "Ti": -0.25}}, "structure": {"cell": {"a": 3.657, "b": 14.356, "c": 3.674}, "sites": [["Ti", "4c", 0, 0.1063, 0.25], ["Ge", "4c", 0, 0.4387, 0.25], ["Ge", "4c", 0, 0.7497, 0.25]], "relaxed_in": "r²SCAN", "starting_structure": "a calculated one from the Open Quantum Materials Database", "slab": {"atoms": 30, "thickness_A": 11.4, "surface_cell": {"a": 5.18, "b": 8.27, "gamma": 99.1}}}, "ground_state": {"method": "r²SCAN", "program": "dft", "energy_above_hull_meV_per_atom": 39, "magnetic_order": "none"}, "run_times": {"this_property": ["The learned potential PET-OMat, first guess at the structure, which DFT may not use (6 atoms): 12 s on 4 vCPUs (Intel Xeon).", "The learned potential PET-OMat, screening and relaxations of candidate slabs, 3 runs (at most 112 atoms): from 30 s (1 face) to 1.8 min (13 faces) on 16 vCPUs (AMD EPYC), summing to 3.0 min.", "r²SCAN relaxation in a fixed cell, 4 runs (cell with vacuum): from 12 s (12 atoms, 100 k-points, 4 steps) to 1.8 min (48 atoms, 30 k-points, 6 steps) on 16 vCPUs (AMD EPYC), summing to 3.0 min.", "r²SCAN single point, 7 runs: from 13 s (6 atoms, 2,160 k-points) to 72 s (48 atoms, 60 k-points, cell with vacuum) on 16 vCPUs (AMD EPYC), summing to 3.8 min.", "r²SCAN single point (12 atoms, 225 k-points, cell with vacuum): 38 s on 4 vCPUs (AMD EPYC).", "Together these used 2.7 vCPU-hours.", "These runs were for 4 cuts of its faces together."]}}